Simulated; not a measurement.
{"material": "amorphous SiO₂/largely crystalline HfO₂ with an oxide layer of Pm, at 3.6×10¹⁴ cations/cm²", "family": "thinner and thicker dipole layers between amorphous silica and largely crystalline hafnia", "design": {"dopant": "Pm", "codopant": null, "share": 50, "cations": 4}, "added_cations_1e14_per_cm2": {"Pm": 3.63}, "method": "Learned potentials made this structure. NEP89 quenched the two films, and PET-MAD relaxed them, and then, with every mass set to 25 u, melted the middle of the stack at 5000 K, held it at 3200 K for 4.5 ps, cooled it to 1400 K in 9 ps and then to 100 K, and relaxed it. r²SCAN in our DFT code at 500 eV (PAW, Γ point, dipole correction) then relaxed it for up to 12 steps, towards 0.12 eV/Å. Atoms tagged 0 stayed where the potentials put them, and those tagged 2 moved as one body. The undoped stacks' and crystalline oxides' values were calculated beforehand in our DFT code, with the same PAW files. A threshold shift is the vacuum step of a blank, which is the same stack with a layer of HfO₂, less this stack's. The learned potential is poor for open 4f shells, so it melted La in place of Pm, and only the DFT relaxation tells the two apart. There Pm is trivalent, with its 4f electrons held in the core, so their levels are left out of the gap. The blank's layer has as many cations as this one. What HSE06 adds to the blank is taken from a blank with eight. No cell was tested for whether bonds still join the silica to the hafnia.", "check_against_measurements": "At this dose the method failed its check. With La, Al and Y, mean shifts from the blank were 0.165 V off, where predicting no shift gives 0.166, though the three came out in the measured order. From the stack with no layer, which wasn't the check's zero, they were 0.05 V off. The measured values were interpolated or scaled from other doses, and the other elements and quantities are unchecked at this one. No measured shift was compared for Pm.", "limits": "There is no silicon channel, gate metal or fixed charge, and the layer was put at the interface by hand. The potentials have no explicit long-range electrostatics. PET-MAD's energies favour large dipoles more than r²SCAN's do, so it probably exaggerates differences between layers. The slab's free faces can set its gap. The melt's height is fixed by an assumed volume for each oxide, which the added thickness mostly repeats.", "note": "This is one small glass. Its step scatters from glass to glass by 0.6 to 1.2 V, depending on the layer, so only the mean of many is a prediction. A state's shares are as our DFT code divides it among the atoms, and another division would give other shares.", "caution": "Some of these results are doubtful; see the notes after them.", "zero_of_the_shifts": "The blank only adds HfO₂ to HfO₂, which should shift nothing, yet its vacuum step lies 0.21 ± 0.05 V from that of the stack with no layer, for an unknown cause. So the zero of these shifts is unsure by about that much, and those from the blank were mostly more negative than the measured ones.", "threshold_shift_of_all_cells_V": {"mean": -0.421, "standard_error": 0.082, "cells": 128, "mean_from_the_stack_with_no_layer": -0.207}, "r2SCAN": {"vacuum_step_hafnia_less_silica_eV": -1.563, "slab_gap_eV": 4.401, "highest_filled_state_shares": {"Si": 0.04, "O": 0.95, "Hf": 0.01, "Pm": 0.01}, "lowest_empty_state_shares": {"Si": 0.0, "O": 0.4, "Hf": 0.59, "Pm": 0.01}, "threshold_shift_V": -0.257, "largest_force_left_eV_per_angstrom": 0.735, "dopants": {"Pm": {"effective_coordination_number": 5.44, "oxygen_bond_angstrom": 2.379, "share_of_its_oxygens_on_Si": 0.45, "share_of_its_oxygens_on_Hf": 0.68}}, "Si_O_Si_bridges": 43, "oxygens_on_one_Si": 10, "O_O_bonds": 0}, "structure_from_the_learned_potentials": {"cell_angstrom": [10.5, 10.5, 27.0], "elements": "Si Si Si O O O O O Si O O O O O O O O O Si O Si O O O Si O O O O O Si O Si O O Si Si O Si Si Si O O O Si O O O Si O O Si O Si Si O O O O O O O O Si O O O Si Si O Si Si Hf O O Hf Hf O Hf O O O O O O Hf O Hf O Hf Hf O O Hf Hf O O O O Hf O O Hf O O O O Hf Hf Hf O Hf O O O O O Hf O O O O O Hf O Hf Hf O Hf O O O Hf O Hf O O O O O Hf O O O O O O Pm O O Pm Pm Pm O", "tags": "1010001100100101101101001010101101011000111101100110110100011001010110001221222122211212222212121222111211211122111121211121212211112222212111211111111111", "positions_angstrom": [[4.781, 8.014, 11.164], [5.356, 6.507, 5.628], [5.615, 1.439, 8.913], [4.18, 5.397, 5.467], [1.628, 4.806, 5.396], [1.114, 8.47, 7.562], [4.623, 1.843, 10.122], [5.367, 3.81, 12.056], [8.049, 5.33, 5.84], [6.78, 2.412, 8.293], [9.946, 1.796, 13.184], [6.089, 2.103, 5.776], [2.906, 4.525, 7.692], [2.861, 2.878, 11.468], [0.042, 10.028, 5.764], [6.138, 1.21, 12.162], [5.236, 6.879, 12.16], [6.75, 5.894, 5.035], [2.872, 5.574, 8.947], [5.446, 9.41, 11.76], [1.043, 8.726, 5.97], [5.374, 7.941, 9.625], [2.514, 9.02, 5.411], [9.442, 9.755, 8.096], [0.618, 1.879, 9.196], [4.476, 9.098, 7.314], [3.156, 8.193, 11.064], [7.927, 3.803, 6.349], [2.846, 0.177, 11.518], [8.487, 1.21, 6.545], [0.272, 4.598, 10.066], [2.091, 1.297, 9.451], [0.017, 8.71, 8.72], [10.481, 3.984, 11.558], [3.513, 2.834, 5.755], [3.123, 1.512, 10.65], [9.606, 2.573, 11.801], [0.571, 7.324, 5.31], [4.574, 1.642, 6.128], [4.758, 7.742, 8.148], [6.551, 2.741, 12.588], [10.046, 1.661, 10.452], [6.47, 0.23, 9.629], [7.999, 2.973, 11.856], [0.358, 5.767, 5.749], [0.788, 3.456, 9.082], [0.889, 9.244, 10.0], [5.62, 6.753, 7.211], [9.351, 6.058, 8.275], [1.464, 5.704, 9.835], [9.289, 5.018, 9.504], [4.083, 9.208, 5.734], [3.935, 4.934, 10.028], [8.926, 6.046, 14.525], [9.804, 0.37, 6.968], [9.626, 7.434, 9.071], [4.896, 7.964, 5.009], [0.142, 5.61, 7.37], [4.504, 1.344, 7.732], [8.034, 9.97, 11.817], [3.092, 5.167, 12.526], [0.369, 1.413, 7.672], [4.37, 0.25, 5.31], [3.827, 4.197, 11.48], [9.456, 5.36, 5.014], [1.055, 9.087, 12.569], [3.315, 7.041, 8.315], [1.961, 9.28, 11.265], [6.624, 10.42, 11.223], [8.207, 6.273, 7.161], [3.06, 4.377, 6.068], [7.349, 2.369, 6.757], [10.016, 7.769, 16.557], [9.971, 5.41, 21.935], [6.474, 8.217, 21.99], [8.038, 0.121, 17.86], [1.225, 9.368, 21.559], [9.973, 0.16, 21.936], [8.222, 4.118, 21.564], [9.694, 7.53, 14.495], [1.223, 7.898, 20.168], [1.221, 5.374, 19.977], [2.972, 5.41, 21.93], [6.243, 9.392, 18.06], [9.934, 6.564, 18.326], [2.973, 1.535, 20.46], [7.725, 0.956, 16.026], [8.225, 9.367, 21.563], [6.47, 2.968, 21.991], [6.472, 1.531, 20.466], [1.222, 4.118, 21.558], [8.22, 2.647, 20.177], [1.468, 1.512, 16.221], [2.974, 6.784, 20.46], [6.46, 2.632, 16.491], [4.731, 0.124, 19.978], [8.093, 3.74, 16.219], [2.974, 8.22, 21.986], [4.728, 5.375, 19.979], [4.723, 4.118, 21.561], [2.962, 3.366, 14.405], [3.196, 6.581, 18.279], [3.065, 2.806, 16.337], [8.224, 7.897, 20.174], [6.454, 2.689, 14.196], [4.893, 3.927, 16.192], [8.222, 5.371, 19.98], [6.577, 7.96, 16.705], [8.31, 5.033, 17.868], [4.533, 10.466, 17.782], [4.726, 7.899, 20.172], [9.971, 1.532, 20.463], [2.781, 9.317, 17.698], [10.071, 4.024, 17.896], [6.529, 3.975, 18.139], [0.337, 9.545, 16.35], [8.222, 0.122, 19.981], [1.247, 0.228, 17.727], [6.472, 5.408, 21.937], [3.041, 4.066, 17.983], [7.023, 8.72, 14.894], [4.691, 1.28, 16.181], [1.221, 0.124, 19.976], [3.213, 7.598, 16.533], [9.976, 8.22, 21.986], [4.869, 5.142, 17.894], [4.727, 9.368, 21.561], [1.221, 2.647, 20.169], [1.226, 5.177, 17.875], [5.048, 6.555, 16.36], [6.415, 1.389, 18.267], [1.425, 4.192, 16.076], [6.474, 6.782, 20.464], [4.724, 2.649, 20.171], [9.972, 6.783, 20.462], [6.473, 0.158, 21.939], [2.974, 0.161, 21.929], [6.615, 6.53, 18.317], [2.971, 2.97, 21.984], [4.682, 9.062, 16.098], [1.881, 5.002, 14.179], [3.007, 1.333, 18.306], [9.973, 2.97, 21.988], [9.881, 1.018, 18.23], [3.003, 6.492, 14.794], [7.619, 5.737, 13.707], [8.398, 6.304, 16.164], [9.999, 2.728, 15.591], [8.451, 8.748, 17.331], [1.282, 6.821, 16.618], [5.762, 10.405, 14.365], [9.653, 9.731, 13.4], [5.323, 5.591, 13.972], [10.191, 4.995, 14.351]]}, "structure_after_r2SCAN": {"cell_angstrom": [10.5, 10.5, 27.0], "elements": "Si Si Si O O O O O Si O O O O O O O O O Si O Si O O O Si O O O O O Si O Si O O Si Si O Si Si Si O O O Si O O O Si O O Si O Si Si O O O O O O O O Si O O O Si Si O Si Si Hf O O Hf Hf O Hf O O O O O O Hf O Hf O Hf Hf O O Hf Hf O O O O Hf O O Hf O O O O Hf Hf Hf O Hf O O O O O Hf O O O O O Hf O Hf Hf O Hf O O O Hf O Hf O O O O O Hf O O O O O O Pm O O Pm Pm Pm O", "tags": "1010001100100101101101001010101101011000111101100110110100011001010110001221222122211212222212121222111211211122111121211121212211112222212111211111111111", "positions_angstrom": [[4.859, 8.035, 11.144], [5.356, 6.507, 5.628], [5.61, 1.462, 8.894], [4.18, 5.397, 5.467], [1.628, 4.806, 5.396], [1.114, 8.47, 7.562], [4.675, 1.972, 10.093], [5.444, 3.922, 12.02], [8.049, 5.33, 5.84], [6.78, 2.412, 8.293], [10.032, 1.864, 13.136], [6.089, 2.103, 5.776], [2.906, 4.525, 7.692], [2.968, 2.91, 11.578], [0.042, 10.028, 5.764], [6.147, 1.292, 12.054], [5.388, 6.819, 11.991], [6.75, 5.894, 5.035], [2.886, 5.575, 8.939], [5.557, 9.412, 11.787], [1.043, 8.726, 5.97], [5.406, 8.003, 9.592], [2.514, 9.02, 5.411], [9.442, 9.755, 8.096], [0.666, 1.929, 9.161], [4.476, 9.098, 7.314], [3.236, 8.219, 11.075], [7.927, 3.803, 6.349], [2.948, 0.208, 11.396], [8.487, 1.21, 6.545], [0.286, 4.63, 10.038], [2.173, 1.463, 9.416], [0.017, 8.71, 8.72], [10.541, 3.991, 11.515], [3.513, 2.834, 5.755], [3.19, 1.608, 10.64], [9.684, 2.597, 11.723], [0.571, 7.324, 5.31], [4.574, 1.642, 6.128], [4.758, 7.742, 8.148], [6.649, 2.825, 12.41], [10.133, 1.647, 10.428], [6.422, 0.215, 9.575], [8.077, 2.989, 11.651], [0.358, 5.767, 5.749], [0.731, 3.504, 9.002], [0.938, 9.253, 9.97], [5.62, 6.753, 7.211], [9.351, 6.058, 8.275], [1.476, 5.726, 9.804], [9.284, 5.047, 9.522], [4.083, 9.208, 5.734], [3.965, 4.92, 9.989], [9.352, 6.223, 14.356], [9.804, 0.37, 6.968], [9.625, 7.44, 9.07], [4.896, 7.964, 5.009], [0.142, 5.61, 7.37], [4.504, 1.344, 7.732], [8.097, 10.142, 11.73], [2.971, 5.343, 12.347], [0.369, 1.413, 7.672], [4.37, 0.25, 5.31], [3.846, 4.297, 11.489], [9.456, 5.36, 5.014], [1.16, 9.215, 12.538], [3.315, 7.041, 8.315], [2.039, 9.322, 11.22], [6.647, 10.459, 11.156], [8.207, 6.273, 7.161], [3.06, 4.377, 6.068], [7.349, 2.369, 6.757], [10.692, 7.95, 16.252], [10.643, 5.726, 21.658], [7.146, 8.532, 21.714], [8.725, 0.375, 17.594], [1.896, 9.684, 21.283], [10.645, 0.475, 21.66], [8.893, 4.433, 21.287], [10.157, 7.692, 14.256], [1.895, 8.214, 19.892], [1.893, 5.689, 19.7], [3.643, 5.726, 21.654], [6.945, 9.655, 17.754], [10.661, 6.85, 18.026], [3.645, 1.85, 20.184], [8.498, 1.288, 15.798], [8.896, 9.682, 21.287], [7.141, 3.283, 21.715], [7.144, 1.846, 20.189], [1.894, 4.434, 21.282], [8.892, 2.962, 19.901], [2.143, 1.705, 15.883], [3.645, 7.1, 20.184], [7.113, 2.883, 16.284], [5.403, 0.439, 19.702], [8.707, 4.011, 15.964], [3.645, 8.536, 21.71], [5.4, 5.69, 19.702], [5.395, 4.433, 21.284], [3.768, 4.101, 14.354], [3.799, 6.88, 17.984], [3.676, 3.111, 16.088], [8.895, 8.213, 19.898], [6.795, 2.749, 14.018], [5.574, 4.164, 16.045], [8.894, 5.686, 19.704], [7.254, 8.231, 16.381], [8.906, 5.286, 17.632], [5.212, 10.736, 17.553], [5.397, 8.214, 19.896], [10.642, 1.847, 20.187], [3.51, 9.594, 17.488], [10.631, 4.254, 17.756], [7.176, 4.251, 17.946], [1.222, 9.59, 16.187], [8.894, 0.437, 19.704], [1.95, 0.501, 17.446], [7.144, 5.724, 21.661], [3.65, 4.366, 17.699], [7.751, 9.172, 14.639], [5.324, 1.517, 15.944], [1.893, 0.439, 19.7], [3.852, 7.904, 16.239], [10.648, 8.535, 21.71], [5.519, 5.448, 17.639], [5.398, 9.684, 21.285], [1.892, 2.962, 19.893], [1.8, 5.359, 17.62], [5.672, 6.821, 16.073], [7.087, 1.651, 18.01], [1.886, 4.246, 15.866], [7.146, 7.097, 20.188], [5.395, 2.964, 19.895], [10.644, 7.098, 20.186], [7.145, 0.474, 21.663], [3.646, 0.476, 21.653], [7.237, 6.836, 18.056], [3.642, 3.286, 21.708], [5.352, 9.314, 15.824], [2.326, 5.524, 14.19], [3.678, 1.635, 18.04], [10.645, 3.285, 21.712], [10.576, 1.262, 17.918], [3.692, 6.976, 14.429], [7.979, 5.951, 13.629], [8.9, 6.585, 15.986], [10.536, 2.893, 15.325], [9.166, 9.043, 16.964], [1.914, 6.791, 16.092], [6.248, 10.713, 14.204], [9.71, 9.868, 13.239], [5.684, 5.672, 13.845], [10.621, 5.181, 14.241]]}, "notes_on_the_results": {"known_limit": "Where our DFT code holds a lanthanide's 4f shell in the core, it uses pslibrary's PAW files with an added f projector. That projector was set by agreement with VASP, so a repeat in VASP isn't wholly independent. "}, "run_times": ["melt and quench of 2 cells with the learned potential PET-MAD, 64 runs (154 atoms): 2,827 to 5,290 s each on 4 vCPUs (AMD EPYC).", "r²SCAN relaxation in our DFT code, 128 runs (154 atoms): 116 to 854 s each on 16 vCPUs (AMD EPYC, Intel Xeon).", "HSE06 single point in our DFT code, 4 runs (154 atoms): 492 to 603 s each on 16 vCPUs (AMD EPYC)."]}